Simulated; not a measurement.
{"formula": "Cr2GeC", "space_group": "P6_3/mmc", "property": "cell", "units": {"volume": "Å³ per atom", "a": "Å", "c": "Å"}, "notes": ["A calculated cell leaves out zero-point and thermal expansion, unless its method names them.", "The starting structure is a calculated one from the Materials Project, with 8 atoms in the primitive cell.", "Each ground state has the lowest of a few collinear magnetic orders, which needn't be the real crystal's.", "A method without structure_from relaxed the crystal itself. Its time sums all of its runs on this crystal, with any search of magnetic orders. A method with structure_from starts from that ground state, whose runs its time leaves out, and so does one with relaxed_again_from, which then relaxes the crystal by its own method. Runs on elements and free atoms, which many crystals share, are mostly left out too. Machines differ, so like runs' times can differ severalfold. K-points are counted before symmetry."], "calculated": {"the local density approximation": [{"method": "LDA", "program": "our DFT code", "values": {"volume": 10.56, "a": 2.879, "c": 11.765}, "magnetic_order": "none", "vCPU_hours": 0.28, "longest_run": "Our DFT code, LDA relaxation (8 atoms, 432 k-points, spin-polarised, 7 steps): 26 s on 4 vCPUs (Intel Xeon)"}], "GGAs": [{"method": "AM05", "program": "VASP 6.6.1", "values": {"volume": 10.76, "a": 2.89, "c": 11.9}, "magnetic_order": "none"}, {"method": "BLYP", "program": "our DFT code", "values": {"volume": 11.88, "a": 3.013, "c": 12.088}, "magnetic_order": "antiferromagnetic", "vCPU_hours": 1.3, "longest_run": "Our DFT code, BLYP relaxation (8 atoms, 676 k-points, spin-polarised, 8 steps): 1.9 min on 4 vCPUs (Intel Xeon)"}, {"method": "PBE", "program": "our DFT code", "values": {"volume": 11.28, "a": 2.947, "c": 12.004}, "magnetic_order": "antiferromagnetic", "vCPU_hours": 1.2, "longest_run": "Our DFT code, PBE relaxation (8 atoms, 432 k-points, spin-polarised, 12 steps): 92 s on 4 vCPUs (Intel Xeon)"}, {"method": "PBEsol", "program": "our DFT code", "values": {"volume": 10.85, "a": 2.905, "c": 11.881}, "magnetic_order": "antiferromagnetic, undecided", "vCPU_hours": 0.9, "longest_run": "Our DFT code, PBEsol relaxation (8 atoms, 432 k-points, spin-polarised, 8 steps): 43 s on 4 vCPUs (Intel Xeon)"}, {"method": "revPBE", "program": "our DFT code", "values": {"volume": 11.49, "a": 2.964, "c": 12.076}, "magnetic_order": "antiferromagnetic", "vCPU_hours": 1.0, "longest_run": "Our DFT code, revPBE single point (8 atoms, 432 k-points, spin-polarised, light settings): 70 s on 16 vCPUs (Intel Xeon)"}, {"method": "RPBE", "program": "our DFT code", "values": {"volume": 11.57, "a": 2.971, "c": 12.109}, "magnetic_order": "antiferromagnetic", "vCPU_hours": 1.7, "longest_run": "Our DFT code, RPBE relaxation (16 atoms, 273 k-points, spin-polarised, 8 steps): 75 s on 16 vCPUs (Intel Xeon)"}], "GGAs with dispersion forces": [{"method": "BEEF-vdW", "program": "VASP 6.6.1", "values": {"volume": 11.4, "a": 2.957, "c": 12.045}, "magnetic_order": "antiferromagnetic"}, {"method": "optB86b-vdW", "program": "VASP 6.6.1", "values": {"volume": 11.09, "a": 2.933, "c": 11.906}, "magnetic_order": "antiferromagnetic"}, {"method": "optB88-vdW", "program": "VASP 6.6.1", "values": {"volume": 11.3, "a": 2.958, "c": 11.935}, "magnetic_order": "antiferromagnetic"}, {"method": "PBE+D3", "program": "our DFT code", "values": {"volume": 10.94, "a": 2.914, "c": 11.901}, "magnetic_order": "antiferromagnetic", "vCPU_hours": 1.3, "longest_run": "Our DFT code, PBE+D3 single point (8 atoms, 432 k-points, spin-polarised, light settings): 4.6 min on 4 vCPUs (Intel Xeon)"}, {"method": "rev-vdW-DF2", "program": "VASP 6.6.1", "values": {"volume": 11.11, "a": 2.935, "c": 11.915}, "magnetic_order": "antiferromagnetic"}, {"method": "revPBE+D3", "program": "our DFT code", "values": {"volume": 10.81, "a": 2.9, "c": 11.871}, "magnetic_order": "antiferromagnetic", "vCPU_hours": 1.0, "longest_run": "Our DFT code, revPBE+D3 single point (8 atoms, 432 k-points, spin-polarised, light settings): 96 s on 4 vCPUs (AMD EPYC)"}, {"method": "rVV10", "program": "VASP 6.6.1", "values": {"volume": 11.52, "a": 2.971, "c": 12.051}, "magnetic_order": "antiferromagnetic"}, {"method": "vdW-DF-cx", "program": "VASP 6.6.1", "values": {"volume": 10.95, "a": 2.918, "c": 11.879}, "magnetic_order": "antiferromagnetic"}, {"method": "vdW-DF2", "program": "VASP 6.6.1", "values": {"volume": 12.22, "a": 3.044, "c": 12.183}, "magnetic_order": "antiferromagnetic"}, {"method": "vdW-DF3-opt2", "program": "VASP 6.6.1", "values": {"volume": 11.07, "a": 2.931, "c": 11.902}, "magnetic_order": "antiferromagnetic"}], "meta-GGAs": [{"method": "LAK", "program": "VASP 6.6.1", "values": {"volume": 12.51, "a": 3.055, "c": 12.382}, "magnetic_order": "antiferromagnetic"}, {"method": "MS2", "program": "VASP 6.6.1", "notes": ["In our tests on magnetic metals, MS2's runs in VASP on one structure settled in states up to 0.17 eV per atom apart."], "values": {"volume": 11.41, "a": 2.969, "c": 11.962}, "magnetic_order": "ferrimagnetic, undecided", "notes_on_the_results": {"notes": ["Its ground state is ferrimagnetic by opposed spins, unequal in size or number, on sites that are all alike in the starting structure."]}}, {"method": "revTPSS", "program": "VASP 6.6.1", "values": {"volume": 10.97, "a": 2.919, "c": 11.897}, "magnetic_order": "antiferromagnetic"}, {"method": "r²SCAN", "program": "our DFT code", "values": {"volume": 11.92, "a": 3.024, "c": 12.039}, "magnetic_order": "antiferromagnetic", "vCPU_hours": 3.2, "longest_run": "Our DFT code, r²SCAN relaxation (8 atoms, 588 k-points, spin-polarised, 9 steps): 3.3 min on 16 vCPUs (Intel Xeon)"}, {"method": "r²SCAN", "program": "VASP 6.6.1", "values": {"volume": 11.93, "a": 3.026, "c": 12.041}, "magnetic_order": "antiferromagnetic"}, {"method": "r²SCAN+D3", "program": "our DFT code", "values": {"volume": 11.57, "a": 2.997, "c": 11.898}, "magnetic_order": "antiferromagnetic", "vCPU_hours": 3.9, "longest_run": "Our DFT code, r²SCAN+D3 relaxation (8 atoms, 676 k-points, spin-polarised, 6 steps): 5.2 min on 16 vCPUs (Intel Xeon)"}, {"method": "r²SCAN+D4", "program": "our DFT code", "values": {"volume": 11.6, "a": 2.997, "c": 11.924}, "magnetic_order": "ferrimagnetic", "vCPU_hours": 3.5, "longest_run": "Our DFT code, r²SCAN+D4 relaxation, with its SCF unconverged (8 atoms, 676 k-points, spin-polarised, 7 steps): 4.8 min on 16 vCPUs (Intel Xeon)"}, {"method": "r²SCAN+rVV10", "program": "our DFT code", "values": {"volume": 11.61, "a": 2.998, "c": 11.926}, "magnetic_order": "ferrimagnetic", "vCPU_hours": 2.6, "longest_run": "Our DFT code, r²SCAN+rVV10 relaxation (8 atoms, 676 k-points, spin-polarised, 6 steps): 99 s on 16 vCPUs (AMD EPYC)"}, {"method": "SCAN", "program": "VASP 6.6.1", "values": {"volume": 11.83, "a": 3.014, "c": 12.031}, "magnetic_order": "antiferromagnetic"}, {"method": "r²SCAN, at 300 K with vibrations", "program": "Our DFT code; the learned potential PET-OMat", "structure_from": "r²SCAN", "calculation": "quasi-harmonic phonons", "magnetic_order_of_its_ground_state": "antiferromagnetic", "notes": ["Learned potentials only chose its wavevectors and screened its stability."], "values": {"volume": 12.06}, "details": {"volume": "and 11.92 without them"}, "vCPU_hours": 13, "longest_run": "Our DFT code, r²SCAN single point (32 atoms, 72 k-points, spin-polarised): 7.2 min on 16 vCPUs (Intel Xeon)"}], "hybrid functionals": [{"method": "B3LYP", "program": "our DFT code", "values": {"volume": 12.75, "a": 3.07, "c": 12.495}, "magnetic_order": "antiferromagnetic", "vCPU_hours": 19, "longest_run": "Our DFT code, B3LYP relaxation (8 atoms, 243 k-points, spin-polarised, 5 steps): 20 min on 16 vCPUs (Intel Xeon)"}, {"method": "HSE06", "program": "our DFT code", "values": {"volume": 12.33, "a": 3.025, "c": 12.441}, "magnetic_order": "antiferromagnetic", "vCPU_hours": 11, "longest_run": "Our DFT code, HSE06 relaxation (8 atoms, 243 k-points, spin-polarised, 5 steps): 7.0 min on 16 vCPUs (AMD EPYC)"}, {"method": "HSE06+D3", "program": "our DFT code", "values": {"volume": 11.86, "a": 2.99, "c": 12.258}, "magnetic_order": "antiferromagnetic", "vCPU_hours": 9.7, "longest_run": "Our DFT code, HSE06+D3 relaxation (8 atoms, 243 k-points, spin-polarised, 5 steps): 7.8 min on 16 vCPUs (AMD EPYC)"}, {"method": "HSEsol", "program": "our DFT code", "values": {"volume": 11.96, "a": 3, "c": 12.268}, "magnetic_order": "antiferromagnetic", "vCPU_hours": 9.8, "longest_run": "Our DFT code, HSEsol relaxation (8 atoms, 243 k-points, spin-polarised, 6 steps): 8.3 min on 16 vCPUs (Intel Xeon)"}, {"method": "PBE0", "program": "our DFT code", "values": {"volume": 12.31, "a": 3.022, "c": 12.445}, "magnetic_order": "antiferromagnetic", "vCPU_hours": 22, "longest_run": "Our DFT code, PBE0 relaxation (8 atoms, 243 k-points, spin-polarised, 5 steps): 18 min on 16 vCPUs (AMD EPYC)"}, {"method": "r²SCAN0", "program": "our DFT code", "values": {"volume": 12.41, "a": 3.026, "c": 12.525}, "magnetic_order": "antiferromagnetic", "vCPU_hours": 12, "longest_run": "Our DFT code, r²SCAN0 relaxation (8 atoms, 243 k-points, spin-polarised, 5 steps): 6.9 min on 16 vCPUs (AMD EPYC)"}, {"method": "r²SCANh", "program": "our DFT code", "values": {"volume": 12.21, "a": 3.029, "c": 12.291}, "magnetic_order": "antiferromagnetic", "vCPU_hours": 13, "longest_run": "Our DFT code, r²SCANh relaxation (8 atoms, 243 k-points, spin-polarised, 12 steps): 25 min on 16 vCPUs (Intel Xeon)"}]}, "without_a_value": [{"methods": ["PBE+U in our DFT code"], "why": "Our set-up doesn't run it: PBE+U's Hubbard U and elements' energies were fitted to oxides, and don't hold in an alloy."}, {"methods": ["OFR2 in VASP"], "why": "It gave no result. The electrons settled in another state when the bands were calculated."}, {"methods": ["AFQMC on the volume, on r²SCAN in our DFT code"], "why": "Our set-up doesn't run it: As it's set up here, AFQMC walks closed shells at one k-point, so it takes only an insulator without moments, and this crystal isn't one."}]}